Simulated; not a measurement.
{"formula": "La3Rh4Al2", "space_group": "C2/m", "property": "Bader charges", "method": {"name": "r²SCAN, with Bader's analysis of the density", "program": "our DFT code", "known_error": "In our tests on over 100 crystals, our DFT code's and VASP's mean charges of an element differed by 0.01 e in the median, and by about 0.3 e at most, in perchlorates, where our DFT code's match a calculation with all the electrons."}, "notes": ["Sites are numbered by element in the order of the structure's list, and are given only where an element's atoms differ by 0.05 e or more.", "A Bader charge is not an oxidation state: in a salt it's usually smaller, and in an alloy it also counts how the atoms share the space.", "Our own script averages the atoms' charges, and gives any maximum of the density on a bond between two like atoms of a non-metal or metalloid to those atoms.", "Electrons between the atoms, as in an electride, count as an atom's unless the density has a maximum there."], "structure": {"cell": {"a": 10.664, "b": 4.162, "c": 8.704, "beta": 98.04}, "sites": [["La", "2a", 0, 0, 0], ["La", "4i", 0.3813, 0, 0.6199], ["Rh", "4i", 0.0974, 0, 0.639], ["Rh", "4i", 0.2886, 0, 0.9085], ["Al", "4i", 0.3173, 0, 0.2064]], "relaxed_in": "r²SCAN", "starting_structure": "a calculated one from the Alexandria database"}, "values": {"mean_charges_e": {"La": 1.38, "Rh": -1.73, "Al": 1.41}, "charges_of_unlike_sites_e": {"La1": 1.47, "La2": 1.33}, "mean_basin_volumes_Å3": {"La": 22.3, "Rh": 25.7, "Al": 10.6}}, "ground_state": {"method": "r²SCAN", "program": "our DFT code", "energy_above_hull_meV_per_atom": 60, "magnetic_order": "none"}, "run_times": {"this_property": ["Our DFT code, r²SCAN single point with Bader charges (9 atoms, 480 k-points): 13 s on 16 vCPUs (AMD EPYC)."]}}